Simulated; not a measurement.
{"formula": "Sc6Ni5Ir", "space_group": "Cmmm", "property": "electric field gradients and quadrupole couplings", "method": {"name": "r²SCAN", "program": "our DFT code", "known_error": "These runs use's own PAW data, which differ from the ground state's."}, "notes": ["The gradients are for atoms at rest. Vzz is the tensor's principal value of largest size. A coupling is the size of eQVzz/h, for the isotope's tabulated quadrupole moment Q (Stone, IAEA, INDC(NDS)-0833, 2021). A site's number counts its element's sites in the structure's order.", "Spin–orbit coupling is left out, which can move the gradients at and beside Ir. In our tests it moved some heavy elements' by next to nothing, and Bi's in Bi₂Se₃ by over half."], "caution": "Some of these results are doubtful; see the notes after them.", "values": {"sites": {"Sc1": {"Vzz_1e21_V_per_m2": -1.07, "asymmetry": 0.79, "isotope": "45Sc", "quadrupole_coupling_size_MHz": 5.7, "highest_NQR_line_MHz": 1.14}, "Sc2": {"Vzz_1e21_V_per_m2": -0.89, "asymmetry": 0.16, "isotope": "45Sc", "quadrupole_coupling_size_MHz": 4.74, "highest_NQR_line_MHz": 1.01}, "Ni1": {"Vzz_1e21_V_per_m2": 0.19, "asymmetry": 0.74, "isotope": "61Ni", "quadrupole_coupling_size_MHz": 0.725, "highest_NQR_line_MHz": 0.394}, "Ni2": {"Vzz_1e21_V_per_m2": 0.29, "asymmetry": 0.55, "isotope": "61Ni", "quadrupole_coupling_size_MHz": 1.13, "highest_NQR_line_MHz": 0.595}, "Ni3": {"Vzz_1e21_V_per_m2": null}, "Ir": {"Vzz_1e21_V_per_m2": -0.52, "asymmetry": 0.44, "Vzz_axis": "along b", "isotope": "191Ir", "quadrupole_coupling_size_MHz": 10.2, "highest_NQR_line_MHz": 5.25}}}, "structure": {"cell": {"a": 4.475, "b": 13.419, "c": 6.31}, "sites": [["Sc", "4k", 0, 0, 0.2476], ["Sc", "8n", 0, 0.3323, 0.2488], ["Ni", "2b", 0.5, 0, 0], ["Ni", "4i", 0, 0.1656, 0], ["Ni", "4j", 0, 0.1662, 0.5], ["Ir", "2c", 0.5, 0, 0.5]], "relaxed_in": "r²SCAN", "starting_structure": "a calculated one from the Alexandria database"}, "ground_state": {"method": "r²SCAN", "program": "our DFT code", "energy_above_hull_meV_per_atom": 5, "magnetic_order": "none"}, "notes_on_the_results": {"notes": ["In 10²¹ V/m², Vzz comes out as +0.15 (asymmetry 0.65) at Ni3. That isn't given as a value, since it changes much with the k-points.", "At Ir, a coarser mesh of k-points changes the gradient by 21%.", "By Löwdin's projections in our DFT code, Ir's d orbitals hold 8.17 electrons, and dxy + dx²−y² − (dxz + dyz)/2 − dz² is 0.00, with z along the axis of Vzz. These counts move charge from anions to cations, so they compare only between sites with like neighbours, and to about 0.03 electron. A positive imbalance makes Vzz more positive, but uneven p orbitals, which aren't counted, often outweigh it.", "The gradient at Ir is less sure than the known error says.", "The gradient at Ni1 and Ni2 is less sure than the known error says. In our repeats of gradients over 0.3 × 10²¹ V/m² that passed our other checks, our DFT code's and VASP's sizes differed by over a quarter at 17 of 48 sites of Ni, against 4% of the sites of most other elements.", "At Sc1, Sc2, Ni1 and Ni2, a coarser mesh of k-points may change the gradient by up to a quarter, or by 0.04 × 10²¹ V/m² where it is small."]}, "run_times": {"this_property": ["Our DFT code, r²SCAN single point with electric field gradients (12 atoms, 960 k-points): 2.2 min on 4 vCPUs (Intel Xeon).", "Our DFT code, r²SCAN single point with electric field gradients on a coarser k-mesh as a check (12 atoms, 480 k-points): 70 s on 4 vCPUs (Intel Xeon).", "Our DFT code, r²SCAN single point (12 atoms, 480 k-points): 25 s on 16 vCPUs (AMD EPYC).", "Together these used 20 vCPU-minutes."]}}